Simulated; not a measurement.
{"formula": "Cu2CdGeTe2Se2", "space_group": "C2", "property": "piezoelectric response", "method": {"name": "r²SCAN+rVV10, from the Berry phases and stresses of strained cells, the Born charges and the vibrations at Γ, at 0 K, with the response to a field in r²SCAN", "program": "dft", "known_error": "In our tests of r²SCAN on three crystals like wurtzite, d₃₃ was 2 to 20% from the measured one, and a soft crystal's coefficients, or those whose electrons' and atoms' parts largely cancel, can be much further off."}, "notes": ["The coefficients are the independent ones of one domain, in Voigt's notation, with x along a and y in the plane of a and b. e is for a held strain, and d for a free crystal. Both change sign in the inverted crystal.", "The values leave out spin–orbit coupling.", "The remaining notes are on the crystal's structure and ground state.", "The ground state's two gaps alone don't show whether spin–orbit coupling has inverted the bands.", "r²SCAN+rVV10 puts Cu's and Ag's filled d levels too high, so such a compound's gap is typically 0.6 to 1.1 eV too narrow, and can close."], "caution": "Some of these results are doubtful; see the notes after them.", "structure": {"cell": {"a": 12.835, "b": 5.953, "c": 5.943, "beta": 116.65}, "sites": [["Cu", "4c", 0.2498, 0, 0.2764], ["Cd", "2a", 0, 0.4912, 0], ["Ge", "2b", 0, 0.0285, 0.5], ["Te", "4c", 0.1401, 0.7749, 0.8708], ["Se", "4c", 0.1336, 0.2421, 0.3976]], "relaxed_in": "r²SCAN+rVV10", "starting_structure": "a calculated one from the Open Quantum Materials Database"}, "values": {"largest_longitudinal_e_C_per_m2": null, "largest_longitudinal_d_pC_per_N": null, "largest_shear_d_pC_per_N": null, "size_of_hydrostatic_d_pC_per_N": null, "largest_longitudinal_g_mV_m_per_N": null, "largest_thickness_coupling_k2_percent": null, "largest_shear_thickness_coupling_k2_percent": null, "largest_clamped_film_e31f_C_per_m2": null, "largest_harvesting_figure_GPa": null, "e_C_per_m2": null, "d_pC_per_N": null}, "ground_state": {"method": "r²SCAN+rVV10", "program": "dft", "energy_above_hull_meV_per_atom": 21, "magnetic_order": "none"}, "notes_on_the_results": {"notes": ["The numbers that follow are only as calculated, and are too unsure to count as results. In r²SCAN+rVV10 the least direct gap is only 0.18 eV, under our limit of 0.3 eV, below which the response to a field may not be converged.", "Piezoelectric stress coefficients, with x along a and y in the plane of a and b: e₁₄ = 0.01, e₁₆ = 0.03, e₂₁ = 0.00, e₂₂ = 0.02, e₂₃ = −0.11, e₂₅ = 0.02, e₃₄ = −0.01 and e₃₆ = −0.03 C/m². Strain coefficients, for a free crystal, as calculated but too unsure to count: d₁₄ = 0.3, d₁₆ = 0.8, d₂₁ = 0.3, d₂₂ = 1.7, d₂₃ = −2.5, d₂₅ = 1.9, d₃₄ = −0.3 and d₃₆ = −0.8 pC/N.", "Elastic constants, with the atoms free and no field: C₁₁ = 89.0, C₁₂ = 50.6, C₁₃ = 38.8, C₂₂ = 81.2, C₂₃ = 51.9, C₃₃ = 91.1, C₄₄ = 32.3, C₅₅ = 20.5, C₆₆ = 33.1, C₁₅ = −9.9, C₂₅ = 0.3, C₃₅ = 7.8 and C₄₆ = −0.4 GPa.", "The longitudinal e is largest in size along (x, y, z) = (0.00, 0.53, 0.85), at −0.05 C/m². Of that, +0.52 comes from the electrons with the atoms held, and −0.57 from the atoms' shifts.", "A plate's most nearly longitudinal thickness vibration has a coupling k² of under 0.1%, however the plate is cut. A shear thickness vibration's k² is up to 0.1%, with the normal along (x, y, z) = (−0.16, 0.78, 0.60). Its motion is along (x, y, z) = (−0.29, −0.66, 0.70), with an e of 0.05 C/m² in size and a stiffness at zero field of 15.7 GPa. The static permittivity along that normal is 15.4.", "In a film that its substrate holds in the plane, the transverse coefficient e₃₁,f, which is the charge on its faces for a stretch in the plane, is up to 0.13 C/m² in size, with the film's normal along b. With that normal, e₃₁,f is −0.13 C/m² for a stretch along (x, y, z) = (−0.13, 0.00, 0.99), against −0.01 for one across that. Of the −0.13, +0.36 comes from the electrons with the atoms held, and −0.49 from the atoms' shifts. The harvesting figure e₃₁,f²/ε is up to 0.13 GPa, with the normal along b, where the film's relative permittivity is 15.6.", "In size, the largest longitudinal d is 1.7 pC/N, along b. The largest voltage coefficient g of a plate with electrodes on its faces, which is d over the free crystal's permittivity, both along its normal, is 12.3 mV m/N, along b. The largest shear coefficient of any cut is 3.5 pC/N in size, with the field along (x, y, z) = (−0.24, 0.81, 0.53), and the shear in a plane that contains the field. The hydrostatic coefficient, which is the polarisation that an equal pressure on all sides gives, is 0.5 pC/N in size. For a field along the polar axis, in whichever sense gives the larger result, the least of the three principal strain coefficients is −1.7 pC/N.", "The electrons' and the atoms' parts largely cancel, so e and the figures that follow from it are rough."]}, "run_times": {"this_property": ["r²SCAN+rVV10 finite-difference Γ-point phonons with their ground state (8 atoms, 200 k-points): 3.0 min on 16 vCPUs (AMD EPYC).", "r²SCAN DFPT permittivity and Born charges with their ground state (8 atoms, 200 k-points, 9×9×9 k-mesh for the density and further k-points of its own for the field's response): 2.4 min on 16 vCPUs (AMD EPYC).", "r²SCAN+rVV10 single point with Berry-phase polarisation, 9 runs (8 atoms, 8×8×8 k-mesh): 81 s to 3.0 min each on 16 vCPUs (AMD EPYC), summing to 17 min.", "Together these used 6.1 vCPU-hours."]}}